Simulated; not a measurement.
{"formula": "BeZnSi2As4", "space_group": "I-4", "property": "Raman spectrum", "method": {"name": "harmonic modes at Γ, from force constants, Born charges and Raman tensors by perturbation theory in r²SCAN, with Placzek's formula for a powder's areas at 532 nm and 300 K, off resonance", "program": "The DFT code, with our own scripts for the modes, their symmetries and their areas", "known_error": "In our tests on 40 insulators, half of 110 measured Raman lines were met within 1.4%, and nine in ten within 7%; the line of largest area was the one that is measured strongest in 8 of 10 crystals (whose spectra we took from memory), and no efficiency was set against a measured one."}, "notes": ["Strongest means of largest area. Widths aren't calculated, and a narrow line may stand taller.", "Only a few kinds of bond are examined in naming a mode's motion, so it may also stretch others.", "Stability away from Γ wasn't calculated.", "The remaining notes are on the crystal's structure and ground state.", "The gap in r²SCAN is typically 20 to 30% too narrow, by our tests."], "caution": "Some of these results are doubtful; see the notes after them.", "values": {"lines_allowed_by_symmetry": 15, "strongest_line_cm-1": 150, "strongest_line_percent_of_area": 22, "strongest_line_efficiency_1e-9_per_cm_per_sr": 1600, "total_efficiency_1e-9_per_cm_per_sr": 7300, "lines": [{"frequency_cm-1": 102, "symmetry": "E", "area_percent_of_strongest": 20, "kinetic_energy_and_motion": "As 61%, Zn 30%"}, {"frequency_cm-1": 122, "symmetry": "B", "area_percent_of_strongest": 7, "kinetic_energy_and_motion": "Zn 46%, As 43%"}, {"frequency_cm-1": 150, "symmetry": "E", "area_percent_of_strongest": 100, "kinetic_energy_and_motion": "As 80%"}, {"frequency_cm-1": 166, "symmetry": "B", "area_percent_of_strongest": 38, "kinetic_energy_and_motion": "As 82%"}, {"frequency_cm-1": 198, "symmetry": "A", "area_percent_of_strongest": 87, "kinetic_energy_and_motion": "As 100%"}, {"frequency_cm-1": 209, "symmetry": "A", "area_percent_of_strongest": 12, "kinetic_energy_and_motion": "As 100%"}, {"frequency_cm-1": 230, "symmetry": "A", "area_percent_of_strongest": 13, "kinetic_energy_and_motion": "As 100%"}, {"frequency_cm-1": 231, "symmetry": "E", "area_percent_of_strongest": 19, "kinetic_energy_and_motion": "Zn 50%, As 48%"}, {"frequency_cm-1": 255, "symmetry": "B", "area_percent_of_strongest": 7, "kinetic_energy_and_motion": "As 61%, Zn 38%"}, {"frequency_cm-1": 364, "symmetry": "B", "area_percent_of_strongest": 11, "kinetic_energy_and_motion": "Si 71%, As 23%; stretches Si–As"}, {"frequency_cm-1": 379, "symmetry": "E", "area_percent_of_strongest": 5, "kinetic_energy_and_motion": "Si 82%, As 18%; stretches Si–As"}, {"frequency_cm-1": 400, "symmetry": "E", "area_percent_of_strongest": 7, "kinetic_energy_and_motion": "Si 80%, As 17%; stretches Si–As"}, {"frequency_cm-1": 406, "symmetry": "B", "area_percent_of_strongest": 12, "kinetic_energy_and_motion": "Si 82%, As 16%; stretches Si–As"}, {"frequency_cm-1": 476, "symmetry": "E", "area_percent_of_strongest": 93, "kinetic_energy_and_motion": "Be 91%; stretches Be–As"}, {"frequency_cm-1": 509, "symmetry": "B", "area_percent_of_strongest": 22, "kinetic_energy_and_motion": "Be 85%; stretches Be–As"}], "optical_modes_by_where_symmetry_allows_them": {"Raman": "3A", "Raman and infrared": "6B + 6E"}, "mean_electronic_permittivity": 10.3}, "structure": {"cell": {"a": 5.464, "c": 10.814}, "sites": [["Be", "2a", 0, 0, 0], ["Zn", "2c", 0, 0.5, 0.25], ["Si", "2b", 0, 0, 0.5], ["Si", "2d", 0, 0.5, 0.75], ["As", "8g", 0.2374, 0.248, 0.8802]], "relaxed_in": "r²SCAN", "starting_structure": "a calculated one from the Open Quantum Materials Database"}, "ground_state": {"method": "r²SCAN", "program": "dft", "energy_above_hull_meV_per_atom": 10, "magnetic_order": "none"}, "notes_on_the_results": {"notes": ["The line at 476 cm⁻¹ is 93% as strong as the strongest, so a small error could make them change places.", "With a least direct gap of only 1.44 eV in r²SCAN, the Raman strengths are rough, and in our test a gap of 1.2 eV gave ZnO the wrong strongest line. They grow fast as a gap narrows, so any error in the gap shows in them, and a laser of 2.33 eV that is near the real gap, or above it, gives other strengths, by resonance.", "Polar modes are given at their transverse frequencies, with only the Raman area that is scattered within about 15 cm⁻¹ of those. Their longitudinal and oblique waves scatter at other frequencies, up to 515 cm⁻¹, and are left out of the lines, the total and the shares."]}, "run_times": {"this_property": ["r²SCAN DFPT Γ-point phonons, permittivity and Born charges with their ground state (8 atoms, 128 k-points, 432-point k-mesh for the density and further k-points of its own for the field's response): 55 s on 16 vCPUs (AMD EPYC).", "r²SCAN DFPT Raman tensors and χ⁽²⁾ with their ground state (8 atoms, 5×5×5 k-mesh, 12×12×12 k-mesh for the density and further k-points of its own for the field's response): 9.5 min on 16 vCPUs (AMD EPYC).", "Together these used 2.8 vCPU-hours."]}}